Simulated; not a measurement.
{"formula": "Cs3(O2)2", "space_group": "Fdd2", "property": "Bader charges", "method": {"name": "r²SCAN+rVV10, with Bader's analysis of the density", "program": "our DFT code", "known_error": "In our tests on over 100 crystals, our DFT code's and VASP's mean charges of an element differed by 0.01 e in the median, and by about 0.3 e at most, in perchlorates, where our DFT code's match a calculation with all the electrons."}, "notes": ["A Bader charge is not an oxidation state: in a salt it's usually smaller, and in an alloy it also counts how the atoms share the space.", "Our own script averages the atoms' charges, and gives any maximum of the density on a bond between two like atoms of a non-metal or metalloid to those atoms.", "The remaining notes are on the crystal's structure and ground state.", "r²SCAN+rVV10 can choose the wrong magnetic order, or give one to a crystal that really has none."], "caution": "The crystal's structure or ground state is in some doubt; see the notes after the results.", "values": {"mean_charges_e": {"Cs": 0.84, "O": -0.63}, "mean_basin_volumes_Å3": {"Cs": 33.9, "O": 15.5}}, "structure": {"cell": {"a": 14.66, "b": 16.49, "c": 5.439}, "sites": [["Cs", "8a", 0, 0, 0], ["Cs", "16b", 0.007, 0.1606, 0.4765], ["O", "16b", 0.1011, 0.184, 0.9612], ["O", "16b", 0.105, 0.4861, 0.0432]], "relaxed_in": "r²SCAN+rVV10", "starting_structure": "a calculated one, made by putting other elements into a structure from the Materials Project or the Crystallography Open Database and relaxing it with the learned potential PET-OMat"}, "ground_state": {"method": "r²SCAN+rVV10", "program": "our DFT code", "energy_above_hull_meV_per_atom": 2, "magnetic_order": "ferromagnetic", "kind_of_order_is_decided_in_this_method": false}, "notes_on_the_results": {"notes": ["The remaining notes are on the crystal's structure and ground state.", "The magnetic order is undecided, since the lowest states are too close to rank with confidence.", "The gap depends on the order: in r²SCAN+rVV10 and on the same k-points, another state, with opposed spins and no net moment, has a gap of 0.27 eV.", "In r²SCAN+rVV10, a gap as narrow as this crystal's is often half the real one, or less."]}, "run_times": {"this_property": ["Our DFT code, r²SCAN+rVV10 single point with Bader charges (14 atoms, 360 k-points, spin-polarised): 68 s on 16 vCPUs (Intel Xeon)."]}}